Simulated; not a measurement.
{"formula": "Sr4P", "space_group": "Pm-3m", "property": "plasma frequency and Fermi velocity", "method": {"name": "r²SCAN+rVV10", "program": "The DFT code and BoltzTraP2 26.3.1", "known_error": "In our tests on 28 metals, its plasma frequencies missed the measured ones by 13% in the median and were mostly too high, most of all in the magnets Fe and FeSn, at 1.7 and 2.6 times the measured."}, "notes": ["BoltzTraP2 interpolated the bands from 110 irreducible k-points. The sums over the Fermi surface are at 300 K, without spin–orbit coupling. The plasma frequency is Drude's, unscreened. All electrons are taken to have one mean free path λ, which isn't calculated. Correlations that make electrons heavier are left out.", "These are the figures of the magnetic order that is given, and can change much with that order."], "caution": "The crystal's structure or ground state is in some doubt; see the notes after the results.", "structure": {"cell": {"a": 6.08}, "sites": [["Sr", "1a", 0, 0, 0], ["Sr", "3c", 0, 0.5, 0.5], ["P", "1b", 0.5, 0.5, 0.5]], "relaxed_in": "r²SCAN+rVV10", "starting_structure": "a calculated one from the Alexandria database"}, "values": {"plasma_frequency_eV": 1.53, "rms_fermi_velocity_1e5_m_per_s": 2.6, "resistivity_times_mean_free_path_1e-16_ohm_m2": 61.1, "spin_polarisation_of_current_percent": -48}, "ground_state": {"method": "r²SCAN+rVV10", "program": "dft", "energy_above_hull_meV_per_atom": 100, "magnetic_order": "ferromagnetic"}, "notes_on_the_results": {"notes": ["The mean plasma frequency is 0.78 eV for the majority spin and 1.31 eV for the minority spin, which add in squares. In these sums the two spins have 0.09 and 0.50 states per eV and atom, with root-mean-square velocities of 3.48 and 2.42 × 10⁵ m/s. With one relaxation time, the current's spin polarisation is 48%, in favour of the minority spin.", "The remaining notes are on the crystal's structure and ground state.", "DFT often gives a metal weak moments that the real one lacks, so this one's may not be real."]}, "run_times": {"this_property": ["r²SCAN+rVV10 single point with band energies (5 atoms, 8×8×8 k-mesh, bands at 28 k-points, spin-polarised): 22 s on 4 vCPUs (Intel Xeon).", "r²SCAN+rVV10 single point with band energies, 4 runs (5 atoms, 8×8×8 k-mesh, spin-polarised): from 9 s to 11 s (both of those: bands at 320 k-points) on 16 vCPUs, summing to 40 s.", "BoltzTraP2, band interpolation and Boltzmann transport, 3 runs (5 atoms, 7 bands): from 4 s (28 irreducible k-points) to 5 s (110 irreducible k-points) on 4 vCPUs (AMD EPYC), summing to 13 s.", "Together these used 13 vCPU-minutes."]}}